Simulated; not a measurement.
{"formula": "ZnS", "space_group": "P6_3mc", "property": "Seebeck coefficient against doping and temperature", "of": {"carriers": "electrons"}, "method": {"name": "Boltzmann equation at a constant relaxation time, on HSE06's bands with spin–orbit coupling, as our own script fitted them to its levels and r²SCAN's", "program": "The DFT code and BoltzTraP2 26.3.1", "known_error": "In our only tests with gaps over 1 eV in r²SCAN, on three oxides and TiCoSb, whose gaps reach 2.2 eV, it fell short of all 14 measured coefficients, typically by a third. Our checks add no k-points between the lines that a note describes, so a value can occasionally be off by several times what they show, above all where many bands cross near an edge, as in a supercell."}, "notes": ["Each mass is that of one parabolic band with as many electrons and the same conductivity or Seebeck coefficient.", "The values without an axis are for grains of all orientations side by side.", "While one sign of carrier conducts, the coefficient depends on how the relaxation time changes with energy, and not on its length. The second set of values has scattering in proportion to the density of states, which in doped crystals missed measurements by more, nearly always falling short, and sometimes had the wrong sign.", "The highest power factor is sought among the dopings of 10¹⁷ to 10²¹ per cm³ that give the coefficient the carriers' own sign, and leave the Fermi level within 0.5 eV of the gap.", "Doping only moves the Fermi level in the static crystal's bands, which is crude at 10²¹ per cm³. Phonon drag and polarons are left out, and whether the crystal can be so doped or so heated isn't calculated.", "The remaining notes are on the crystal's structure and ground state.", "The gap in r²SCAN is typically 20 to 30% too narrow, by our tests."], "structure": {"cell": {"a": 3.811, "c": 31.137}, "sites": [["Zn", "2a", 0, 0, 0], ["Zn", "2a", 0, 0, 0.2002], ["Zn", "2b", "1/3", "2/3", 0.1001], ["Zn", "2b", "1/3", "2/3", 0.4001], ["Zn", "2b", "1/3", "2/3", 0.8001], ["S", "2a", 0, 0, 0.0749], ["S", "2a", 0, 0, 0.2751], ["S", "2b", "1/3", "2/3", 0.1752], ["S", "2b", "1/3", "2/3", 0.475], ["S", "2b", "1/3", "2/3", 0.8751]], "relaxed_in": "r²SCAN", "starting_structure": "a measured one from the Crystallography Open Database"}, "values": {"net_doping_per_cm3": [1e+18, 1e+19, 1e+20, 1e+21], "seebeck_coefficient_microvolt_per_K": {"300 K": [-289, -116, -31, null], "600 K": [-377, -190, -60, null], "900 K": [-432, -240, -87, null]}, "seebeck_coefficient_with_scattering_by_density_of_states_microvolt_per_K": {"300 K": [-245, -81, -14, null], "600 K": [-328, -143, -30, null], "900 K": [-378, -188, -46, null]}, "seebeck_coefficient_by_axis_microvolt_per_K": {"a": {"300 K": [-289, -117, -31, null], "600 K": [-378, -191, -61, null], "900 K": [-434, -241, -89, null]}, "c": {"300 K": [-288, null, null, null], "600 K": [null, null, null, null], "900 K": [null, null, null, null]}}, "conductivity_over_relaxation_time_1e18_per_ohm_m_s": {"300 K": [0.14, 1.3, 11, null], "600 K": [0.13, 1.3, 11, null], "900 K": [0.12, 1.2, 10, null]}, "conductivity_over_relaxation_time_by_axis_1e18_per_ohm_m_s": {"a": {"300 K": [0.13, 1.3, 11, null], "600 K": [0.13, 1.2, 11, null], "900 K": [0.12, 1.2, 10, null]}, "c": {"300 K": [0.14, 1.3, null, null], "600 K": [null, null, null, null], "900 K": [null, null, null, null]}}, "fermi_level_above_the_conduction_band_bottom_eV": {"300 K": [-0.02, 0.07, 0.34, null], "600 K": [-0.1, 0.05, 0.34, null], "900 K": [-0.2, 0.0, 0.32, null]}, "conductivity_mass_in_electron_masses": {"300 K": [0.21, 0.21, 0.26, null], "600 K": [0.22, 0.23, 0.27, null], "900 K": [0.23, 0.24, 0.27, null]}, "seebeck_mass_in_electron_masses": {"300 K": [0.2, 0.2, 0.22, null], "600 K": [0.2, 0.2, 0.22, null], "900 K": [0.21, 0.21, 0.22, null]}, "highest_power_factor_over_relaxation_time_1e10_W_per_m_K2_s": {"300 K": 1.8, "600 K": 4.8, "900 K": 8.7}, "doping_at_that_power_factor_per_cm3": {"300 K": 7e+18, "600 K": 2e+19, "900 K": 4e+19}, "seebeck_coefficient_at_that_power_factor_microvolt_per_K": {"300 K": -138, "600 K": -136, "900 K": -137}, "gap_of_these_bands_eV": 3.36}, "ground_state": {"method": "r²SCAN", "program": "dft", "energy_above_hull_meV_per_atom": 0, "magnetic_order": "none"}, "notes_on_the_results": {"notes": ["The bands are r²SCAN's, corrected by a fit to HSE06's own levels at 32 k-points. Near the edges the fit misses a point that is left out of it by about 2 meV, on average.", "The bands have a gap of 3.36 eV, against a gap of 2.70 eV in r²SCAN with spin–orbit coupling.", "The sums count the calculated bands' states within 1.2 eV of the band edges, with BoltzTraP2's limit on the Fermi function's argument (fd._FD_XMAX) set to 60. For the second set, our script finds the mean squared velocity at each energy in bins of 0.005 meV, on up to eight randomly shifted k-meshes.", "BoltzTraP2 interpolated the bands from 129 k-points that symmetry leaves distinct, and misses further points near the edges by about 3 meV. The crystal's lattice planes lie up to 31.1 Å apart, so each k-point near a band edge was put on a line of 16 across the zone, at right angles to those planes. As a check, the sums were repeated with lines of half as many, and with a Fourier series that is smoother from one line to the next, each time with other random shifts. That changes the given tables of Seebeck coefficients and conductivities by 5% or less, with a coefficient's size taken as at least 86 μV/K and at most 500. Any that it changes by over 5%, or doesn't give, is null, as is an axis's coefficient wherever its conductivity is. So is any mass or power factor that rests on one, or itself changes by over 10%, or whose best doping isn't settled.", "A Seebeck coefficient is also null where the Fermi level would lie over 0.5 eV beyond the gap, which wasn't calculated."]}, "run_times": {"this_property": ["r²SCAN+SOC single point with band energies, 6 runs (20 atoms, 36 k-points): from 13 s (bands at 5 k-points) to 53 s (bands at 47 k-points) on 16 vCPUs, summing to 3.5 min.", "Gaussian-process model of a hybrid's correction to the bands, 3 runs: 1 to 2 s each on 4 vCPUs (AMD EPYC), summing to 4 s.", "HSE06+SOC single point with band energies, 5 runs (20 atoms, 25 k-points, light settings): from 2.1 min (bands at 4 k-points) to 3.6 min (bands at 6 k-points) on 32 vCPUs (AMD EPYC), summing to 14 min.", "BoltzTraP2, band interpolation and Boltzmann transport, 3 runs (20 atoms, 58 bands): from 49 s (77 irreducible k-points) to 3.2 min (129 irreducible k-points) on 4 vCPUs (AMD EPYC), summing to 6.6 min.", "Together these used 9.1 vCPU-hours."]}}